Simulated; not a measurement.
{"formula": "Sr2CaO3", "space_group": "P-3m1", "property": "point defect", "of": {"defect": "Li on Ca's site"}, "method": {"name": "DD-RSH-CAM supercell at one k-point, with the atoms held where r²SCAN left them after a search in PBEsol, and corrected for its size", "program": "VASP 6.6.1, with our DFT code for the band gap and the permittivities, and pydefect 0.10.1 for the correction", "known_error": "Four deep acceptors' levels were 0.4 to 1.2 eV deeper than measured."}, "notes": ["Charges from +3 to −1 were calculated, in a supercell of 54 atoms whose images lie 10.7 Å apart. There, at one mean-value k-point, away from Γ, VASP relaxed 15 defect structures with PBEsol, and then, with r²SCAN, the best at each charge that the defect held. A relaxation stops, often at its first step in the second functional, once it is predicted to gain under 4 meV more in the first or 8 meV in the second, and that gain is counted. One that runs out of steps may have up to 50 meV left. The size correction (after Kumagai and Oba) uses a static permittivity of 16.2 to 16.4 by axis.", "VASP then ran DD-RSH-CAM on four of the defect's structures and on the perfect cell, with the atoms held. Those are the states that were stable in r²SCAN or might become so, and the hybrid hasn't tested any other charge. The valence-band top is the perfect cell's highest level, moved by r²SCAN's step from its k-point to the true top, and the gap of 6.5 eV is DD-RSH-CAM's by our DFT code. DD-RSH-CAM's share of exact exchange falls from 100% at short range to 28% at long range, which is the inverse of the crystal's electronic permittivity, and is half way between at 0.3 Å.", "Only the nearest neighbours are listed, so longer bonds may be left out.", "In our tests on nine oxides of Zn, Cd or main-group metals, DD-RSH-CAM's gap was always wider than the measured one, by 0.7 eV on average. So this gap may be too wide, and levels may lie nearer one edge or both than is given.", "The remaining notes are on the crystal's structure and ground state.", "The gap in r²SCAN is typically 20 to 30% too narrow, by our tests."], "caution": "Some of these results are doubtful; see the notes after them.", "values": {"host_band_gap_eV": 6.49, "stable_charges": null, "transition_levels": [{"charges": "+2/0", "above_valence_band_eV": null, "below_conduction_band_eV": null}, {"charges": "0/-1", "above_valence_band_eV": 1.96, "below_conduction_band_eV": 4.53}]}, "structure": {"cell": {"a": 3.561, "c": 8.746}, "sites": [["Sr", "2d", "1/3", "2/3", 0.327], ["Ca", "1a", 0, 0, 0], ["O", "1b", 0, 0, 0.5], ["O", "2d", "1/3", "2/3", 0.8459]], "relaxed_in": "r²SCAN", "starting_structure": "a calculated one from the Open Quantum Materials Database"}, "ground_state": {"method": "r²SCAN", "program": "our DFT code", "energy_above_hull_meV_per_atom": 25, "magnetic_order": "none"}, "notes_on_the_results": {"notes": ["The study in r²SCAN has these doubts. The closed shell at a charge of +1 came out unstable beside a stable open one, from whose structure it wasn't started. So a lower form or spin of it may have been missed, and its energy and levels aren't settled. By this method a hole also traps itself in the perfect crystal, by 0.35 eV, so no more than the rest of its depth binds it to the defect. The hybrid ran only on its structures, so a level beside a charge of +1 isn't settled here either.", "As the Fermi level rises through the gap, the defect's charge seems to go from +2 to 0, then −1. (+2/0) isn't settled, and came out 1.30 eV above the valence-band top and 5.19 eV below the conduction-band bottom. It takes more than one electron at once (negative U), and there the charge +1 lies 0.22 eV higher. (0/−1) lies 1.96 eV above the valence-band top and 4.53 eV below the conduction-band bottom.", "Counting from the valence-band top, the study from r²SCAN's energies, in HSE06's gap of 4.9 eV, has (+2/0) unsettled at 0.18 eV; (0/−1) at 1.05 eV. That puts (0/−1) 3.82 eV below HSE06's conduction-band bottom. That study's energy at a charge of 0 isn't plain r²SCAN's, whose self-interaction tends to spread a carrier. The trapped hole's energy is taken from its orbital, as calculated in the same structure without that carrier. Not all of that study's levels are settled.", "At a charge of −1, it has 3 O at 2.10 to 2.26 Å, where Ca had 6 O at 2.46 Å (of which 3 O are now 2.98 to 3.13 Å away), and lies 0.6 Å off the site. At a charge of 0, with one unpaired electron and 88% of the atoms' spin on one O, it has 3 O at 2.00 to 2.31 Å, where Ca had 6 O at 2.46 Å (of which 3 O are now 2.90 to 3.18 Å away), and lies 0.7 Å off the site. At a charge of +2, with one unpaired electron and 68% of the atoms' spin on one O, it has 4 O at 2.00 to 2.33 Å, where Ca had 6 O at 2.46 Å (of which 2 O are now 2.97 to 3.02 Å away), and lies 0.7 Å off the site, and one O atom has moved 2.1 Å off its site, and two O have formed a bond of 1.45 Å.", "At a charge of +1, DD-RSH-CAM leaves a force of 1.1 eV/Å, net of any in the perfect cell, on an atom of a localised state that misses being stable by 0.22 eV, so that state might gain up to some tenths of an eV by relaxing. With self-interaction taken out, the study in r²SCAN traps a hole 1.05 eV from the valence-band top, at a charge of 0. Methods can differ by half an eV or more on such a carrier, even on one structure."]}, "run_times": {"this_property": ["Our DFT code, r²SCAN DFPT permittivity and Born charges with their ground state (6 atoms, 144 k-points, further k-points of its own for the field's response): 14 s on 4 vCPUs (AMD EPYC).", "Our DFT code, RPA@r²SCAN dielectric matrix at one q-point with its ground state (6 atoms, 9 k-points, 862 empty bands, 150 eV screening cutoff): 11 s on 4 vCPUs (Intel Xeon).", "Our DFT code, DD-RSH-CAM single point (6 atoms, 81 k-points): 13 s on 16 vCPUs (AMD EPYC).", "Our DFT code, DD-RSH-CAM's screened stand-in single point with band energies (6 atoms, 81 k-points, bands at 1 k-point): 17 s on 16 vCPUs (AMD EPYC).", "Our DFT code, r²SCAN single point (6 atoms, 144 k-points): 5 s on 4 vCPUs (AMD EPYC).", "Our DFT code, HSE06 single point with band energies (6 atoms, 81 k-points, bands at 1 k-point): 13 s on 16 vCPUs (AMD EPYC).", "Our DFT code, r²SCAN single point with band energies (6 atoms, 243 k-points, bands at 4 k-points): 5 s on 4 vCPUs (AMD EPYC).", "Our DFT code, r²SCAN DFPT Γ-point phonons, permittivity and Born charges with their ground state (6 atoms, 144 k-points, further k-points of its own for the field's response): 26 s on 4 vCPUs (AMD EPYC).", "pydefect, finite-size charge corrections, 24 runs: 2 to 3 s each on 4 vCPUs, summing to 51 s.", "Its runs, timed or not, include those on the perfect crystal, and the semilocal search for the defect's structures."]}}